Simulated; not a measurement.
{"formula": "Fe2CrSe4", "space_group": "P-1", "property": "magnetic ground state among collinear orders", "method": {"name": "r²SCAN", "program": "dft", "known_error": "On insulators without a U in our tests, it told rightly whether a magnet has a net moment or is an antiferromagnet in 124 of 135, missed measured ordered moments by 0.4 μB on average, and gave an order to 9 of 22 that really have none. Its competing phases and elements may have used any of our builds. Put on one zero, their energies agreed within 0.13 meV per atom in nine of ten, but about one magnetic run in fifty ended in another state."}, "notes": ["The moments are spins alone, and a site's is that within a sphere whose radius is about 0.4 of its atom's shortest bond.", "A label such as Se1 counts that element's sites, in the structure's order.", "r²SCAN's large moments can open a gap in a chalcogenide or pnictide of Fe, Co or Ni that is really a metal, as FeSe is, though a real gap may also be over twice as wide."], "caution": "Some of these results are doubtful; see the notes after them.", "values": {"magnetic_order": "antiferromagnetic", "kind_of_order_is_decided_in_this_method": true, "net_moment_μB_per_formula_unit": 0.0, "site_moments_μB": {"Fe": [3.42, -3.42], "Cr": [2.92, -2.92], "Se1": [0.05, -0.05]}, "list_of_orders_from_another_structure_or_filling": [{"order": "the ground state's order (spins opposed in half of the Fe–Fe pairs at 2.97 Å, none of the Cr–Fe pairs at 3.08 Å and none of the Fe–Fe pairs at 5.65 Å)", "energy_meV_per_magnetic_atom": -58}, {"order": "spins opposed in half of the Fe–Fe pairs at 2.97 Å, half of the Cr–Fe pairs at 3.08 Å and none of the Fe–Fe pairs at 5.65 Å", "energy_meV_per_magnetic_atom": -57}, {"order": "spins opposed in half of the Fe–Fe pairs at 2.97 Å, none of the Cr–Fe pairs at 3.08 Å and all of the Fe–Fe pairs at 5.65 Å", "energy_meV_per_magnetic_atom": -54}, {"order": "spins opposed in all of the Fe–Fe pairs at 2.97 Å, none of the Cr–Fe pairs at 3.08 Å and none of the Fe–Fe pairs at 5.65 Å", "energy_meV_per_magnetic_atom": -24}, {"order": "Cr opposed to Fe (spins opposed in none of the Fe–Fe pairs at 2.97 Å, all of the Cr–Fe pairs at 3.08 Å and none of the Fe–Fe pairs at 5.65 Å)", "energy_meV_per_magnetic_atom": -2.8}, {"order": "parallel spins", "energy_meV_per_magnetic_atom": 0}]}, "structure": {"cell": {"a": 3.724, "b": 6.323, "c": 6.627, "alpha": 65.07, "beta": 77.1, "gamma": 86.34}, "sites": [["Fe", "2i", 0.3548, 0.3287, 0.4554], ["Cr", "1a", 0, 0, 0], ["Se", "2i", 0.0893, 0.4414, 0.7766], ["Se", "2i", 0.396, 0.0356, 0.2576]], "relaxed_in": "r²SCAN", "starting_structure": "a calculated one from the Alexandria database"}, "ground_state": {"method": "r²SCAN", "program": "dft", "energy_above_hull_meV_per_atom": 90}, "notes_on_the_results": {"notes": ["By their coarse meshes of k-points, the list's energies can be several meV off.", "The runs in the list of orders had another structure, spin state or filling of the orbitals than the ground state, so their energies don't measure the coupling of its spins.", "The crystal's relaxation began in space group C2/m with 7 atoms in the primitive cell, and didn't keep that symmetry.", "Another structure of this formula, one from the Materials Project in space group Cm, lies 19 meV per atom below the crystal.", "Spins are parallel out to 3.31 Å, and opposed in all of the Fe–Fe pairs at 3.42 Å and in all of the Cr–Cr pairs at 3.72 Å. The spins form alternating (1 −1 0) layers, 3.1 Å apart.", "This is the lowest state found from 14 collinear starts. The list's distances and energies, per Fe or Cr atom, are from rougher runs with fewer k-points, on the structure to which parallel spins first relaxed. With the two compared states relaxed and with the full k-points, this state lies 67 meV per Fe or Cr atom below parallel spins. The list leaves out further states, from −54 up.", "Parallel spins gain 45 meV per Fe or Cr atom by a distortion that changes the crystal's symmetry, to which an opposed order led, and the comparison allows for that."]}}